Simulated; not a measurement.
{"formula": "La3CoRh", "space_group": "P2_1/m", "property": "electric field gradients and quadrupole couplings", "method": {"name": "r²SCAN", "program": "dft", "known_error": "These runs use the DFT code's usual PAW data, as the ground state did."}, "notes": ["The gradients are for atoms at rest. Vzz is the tensor's principal value of largest size. A coupling is the size of eQVzz/h, for the isotope's tabulated quadrupole moment Q (Stone, IAEA, INDC(NDS)-0833, 2021). A site's number counts its element's sites in the structure's order.", "At La1, La2, La3 and Rh, a coarser mesh of k-points may change the gradient by up to a quarter, or by 0.04 × 10²¹ V/m² where it is small.", "The gradients are those of the magnetic state, whose order, uneven filling of the orbitals or slight distortion can give a site a gradient or an asymmetry that the structure's symmetry forbids. Where it makes a site's atoms differ, the largest is given. An NQR line leaves out the hyperfine field of that order, which would split it.", "The remaining notes are on the crystal's structure and ground state.", "r²SCAN puts the magnetic metals Cr, Fe and Co too low in energy beside many of their compounds, so one that has been made can seem unstable, most of all where that element is among its competing phases.", "r²SCAN can give a metal moments that are too large, or that the real one lacks, and can choose the wrong order."], "caution": "The crystal's structure or ground state is in some doubt; see the notes after the results.", "structure": {"cell": {"a": 7.4, "b": 3.931, "c": 10.075, "beta": 104.37}, "sites": [["La", "2e", 0.1417, 0.25, 0.2946], ["La", "2e", 0.268, 0.25, 0.9629], ["La", "2e", 0.6427, 0.25, 0.3453], ["Co", "2e", 0.0377, 0.25, 0.5522], ["Rh", "2e", 0.6218, 0.25, 0.8358]], "relaxed_in": "r²SCAN", "starting_structure": "a calculated one from the Alexandria database"}, "values": {"sites": {"La1": {"Vzz_1e21_V_per_m2": 11.4, "asymmetry": 0.31, "isotope": "139La", "quadrupole_coupling_size_MHz": 56.7, "highest_NQR_line_MHz": 12.0}, "La2": {"Vzz_1e21_V_per_m2": -3.02, "asymmetry": 0.65, "isotope": "139La", "quadrupole_coupling_size_MHz": 15.0, "highest_NQR_line_MHz": 3.07}, "La3": {"Vzz_1e21_V_per_m2": 10.2, "asymmetry": 0.4, "isotope": "139La", "quadrupole_coupling_size_MHz": 50.7, "highest_NQR_line_MHz": 10.7}, "Co": {"Vzz_1e21_V_per_m2": -3.57, "asymmetry": 0.02, "Vzz_axis": "at 62° to its shortest bond (to Co)", "isotope": "59Co", "quadrupole_coupling_size_MHz": 36.2, "highest_NQR_line_MHz": 7.76}, "Rh": {"Vzz_1e21_V_per_m2": -8.38, "asymmetry": 0.42}}}, "ground_state": {"method": "r²SCAN", "program": "dft", "energy_above_hull_meV_per_atom": 90, "magnetic_order": "ferromagnetic", "kind_of_order_is_decided_in_this_method": false}, "notes_on_the_results": {"notes": ["The remaining notes are on the crystal's structure and ground state.", "The magnetic order is undecided, since the lowest states are too close to rank with confidence."]}, "run_times": {"this_property": ["r²SCAN single point with electric field gradients (10 atoms, 1,344 k-points, spin-polarised): 15 min on 16 vCPUs (Intel Xeon).", "r²SCAN single point with electric field gradients on a coarser k-mesh as a check (10 atoms, 672 k-points, spin-polarised): 2.4 min on 16 vCPUs (Intel Xeon).", "Together these used 4.7 vCPU-hours."]}}